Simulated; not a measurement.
{"formula": "Tb6Ni2Sn", "space_group": "Immm", "property": "plasma frequency and Fermi velocity", "method": {"name": "r²SCAN", "program": "Our DFT code and BoltzTraP2 26.3.1", "known_error": "In our tests on 28 metals, its plasma frequencies missed the measured ones by 13% in the median and were mostly too high, most of all in the magnets Fe and FeSn, at 1.7 and 2.6 times the measured."}, "notes": ["BoltzTraP2 interpolated the bands from 1530 irreducible k-points. The sums over the Fermi surface are at 300 K, without spin–orbit coupling. The plasma frequency is Drude's, unscreened. All electrons are taken to have one mean free path λ, which isn't calculated. Correlations that make electrons heavier are left out.", "The remaining notes are on the crystal's structure and ground state.", "Tb is calculated as trivalent, with its 4f electrons held in the core, so their moment and levels are left out. Its PAW file is pslibrary's, regenerated with an added f projector that was set by agreement with VASP.", "The ground state's values with spin–orbit coupling are our DFT code's without it, plus the changes that VASP finds in r²SCAN, since our DFT code can't add it with our PAW files that hold 4f electrons in the core."], "structure": {"cell": {"a": 9.289, "b": 9.79, "c": 10.123}, "sites": [["Tb", "8l", 0, 0.2947, 0.229], ["Tb", "8m", 0.1909, 0, 0.1743], ["Tb", "8n", 0.2948, 0.3192, 0], ["Ni", "4g", 0, 0.1438, 0], ["Ni", "4i", 0, 0, 0.3759], ["Sn", "2b", 0, 0.5, 0.5], ["Sn", "2d", 0.5, 0, 0.5]], "relaxed_in": "r²SCAN", "starting_structure": "a calculated one from the Materials Project"}, "values": {"plasma_frequency_eV": 1.78, "rms_fermi_velocity_1e5_m_per_s": 1.89, "resistivity_times_mean_free_path_1e-16_ohm_m2": 32.2, "lowest_plasma_frequency_eV": 1.57, "highest_plasma_frequency_eV": 1.92, "resistivity_times_mean_free_path_along_best_axis_1e-16_ohm_m2": 29.3, "resistivity_times_mean_free_path_along_worst_axis_1e-16_ohm_m2": 39.2}, "ground_state": {"method": "r²SCAN", "program": "our DFT code", "energy_above_hull_meV_per_atom": 39, "magnetic_order_without_4f_moments": "none"}, "notes_on_the_results": {"notes": ["The plasma frequency is 1.92 eV along a, 1.84 along c and 1.57 along b, with a root mean square of 1.78. On their own k-mesh, these sums have 0.87 states per eV and atom at the Fermi level.", "The resistivity times λ is 29.3 × 10⁻¹⁶ Ω m² along c, 29.8 along a and 39.2 along b, with a harmonic mean of 32.2."]}, "run_times": {"this_property": ["Our DFT code, r²SCAN single point with band energies, 10 runs (18 atoms, 96 k-points): from 22 s (bands at 38 k-points) to 1.7 min (bands at 765 k-points) on 16 vCPUs (AMD EPYC), summing to 9.6 min.", "BoltzTraP2, band interpolation and Boltzmann transport, 5 runs (18 atoms, 10 bands): from 3 s (216 irreducible k-points) to 19 s (1,530 irreducible k-points) on 4 vCPUs (AMD EPYC), summing to 36 s.", "Together these used 2.6 vCPU-hours."]}}